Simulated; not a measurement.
{"formula": "Na2SrSn3O8", "space_group": "R3m", "property": "effective masses", "method": {"name": "r²SCAN without spin–orbit coupling or phonons, as the bare bands' conductivity masses, averaged over each edge's carriers at 300 K", "program": "The DFT code and BoltzTraP2 26.3.1", "known_error": "We have no test on bands as narrow as its holes', whose masses depend strongly on the functional, and whose real carriers often hop as small polarons, while in our tests the electrons' masses of 12 semiconductors were 8% off HSE06's."}, "notes": ["A carrier's mass is the harmonic mean over directions.", "The distance to the next band is the least at one k-point, among the states within 0.1 eV of the edge.", "Values are capped at 50 mₑ. A heavier mass is only rough, and the interpolation's noise can make it far too light.", "Coordinates of k are in the reciprocal axes of the conventional cell.", "The remaining notes are on the crystal's structure and ground state.", "The gap of an oxide of Zn, Cd, In or tetravalent Sn in r²SCAN is often half the real one."], "values": {"electron_mass_mₑ": 0.35, "electron_masses_by_direction_mₑ": {"in the ab plane": 0.32, "along c": 0.46}, "electron_density_of_states_mass_mₑ": 0.35, "effective_density_of_conduction_states_at_300_K_per_cm3": 5.3e+18, "conduction_bottom_at": "Γ", "distance_to_the_next_conduction_band_eV": 3.2, "hole_mass_mₑ": 10, "hole_masses_by_direction_mₑ": {"in the ab plane": 6.9, "along c": "over 50"}, "hole_density_of_states_mass_mₑ": 20, "effective_density_of_valence_states_at_300_K_per_cm3": 2.3e+21, "valence_top_at": "near k = (0.33, 0.32, 0.14)", "distance_to_the_next_valence_band_eV": 0.0}, "structure": {"cell": {"a": 6.423, "c": 16.91}, "sites": [["Na", "3a", 0, 0, 0], ["Na", "3a", 0, 0, 0.3805], ["Sr", "3a", 0, 0, 0.6227], ["Sn", "9b", 0.1681, 0.8319, 0.832], ["O", "3a", 0, 0, 0.2352], ["O", "3a", 0, 0, 0.7659], ["O", "9b", 0.1498, 0.8502, 0.1024], ["O", "9b", 0.1877, 0.8123, 0.5628]], "relaxed_in": "r²SCAN", "starting_structure": "a calculated one from the Alexandria database"}, "ground_state": {"method": "r²SCAN", "program": "dft", "energy_above_hull_meV_per_atom": 80, "magnetic_order": "none"}, "notes_on_the_results": {"notes": ["Holes, whose edge lies at a point near k = (0.33, 0.32, 0.14): 6.89 mₑ in the ab plane and 340 along c, with a harmonic mean of 10.2. Their density-of-states mass, with all bands and valleys, is 20.2 mₑ. At the edge's own wavevector, the next band lies 0.22 eV lower. Among the states within 0.1 eV of the edge, that vertical distance falls to zero."]}, "run_times": {"this_property": ["r²SCAN single point with band energies, 3 runs (14 atoms, 4×4×4 k-mesh): from 7 s (bands at 1 k-point) to 15 s (bands at 40 k-points) on 4 vCPUs (Intel Xeon), summing to 31 s.", "r²SCAN single point with band energies, 4 runs (14 atoms, 4×4×4 k-mesh): from 21 s (bands at 186 k-points) to 52 s (bands at 320 k-points) on 16 vCPUs (Intel Xeon), summing to 2.1 min.", "BoltzTraP2, band interpolation and Boltzmann transport (14 atoms, 4 bands, 376 irreducible k-points): 17 s on 4 vCPUs (AMD EPYC).", "Together these used 37 vCPU-minutes."]}}